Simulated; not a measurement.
{"formula": "SrAl2Si2", "space_group": "P-3m1", "property": "electron–phonon coupling and superconductivity", "method": {"name": "An attempt at harmonic phonons and their coupling to the electrons by linear response in r²SCAN, without spin–orbit coupling, and then at the isotropic Eliashberg equations, with an assumed μ* of 0.13, the conventional value (arXiv:cond-mat/9604124), which we take at the phonons' root mean square energy", "program": "dft"}, "notes": ["The DFT code relaxed the crystal again in r²SCAN, where its volume is the same. Linear response gave its harmonic phonons and their coupling to the electrons, on a mesh that stands for a supercell 13 Å wide. The electrons' smearing of 0.4 eV, with which the phonons were calculated, can hide a weak charge-density wave. For the sums over the Fermi surface, the phonons and their coupling were interpolated onto a much denser mesh."], "caution": "Some of these results are doubtful; see the notes after them.", "structure": {"cell": {"a": 4.191, "c": 7.443}, "sites": [["Sr", "1a", 0, 0, 0], ["Al", "2d", "1/3", "2/3", 0.3755], ["Si", "2d", "1/3", "2/3", 0.7226]], "relaxed_in": "r²SCAN", "starting_structure": "a calculated one from the Materials Project"}, "values": {"electron_phonon_coupling_lambda": null, "superconducting_temperature_K": null}, "ground_state": {"method": "r²SCAN", "program": "dft", "energy_above_hull_meV_per_atom": 0, "magnetic_order": "none"}, "notes_on_the_results": {"notes": ["No value is given. It is a semimetal or a poor metal, with a plasma energy of 1.2 eV in r²SCAN, whose few carriers depend too much on the functional and the mesh.", "The run's numbers follow all the same. They may be far off.", "Coupling: λ = 0.14, with 0.08 states per eV per atom at r²SCAN's Fermi level. The phonons that couple have a logarithmic mean of 21.9 meV and a root mean square of 29.0 meV, so λ⟨ω²⟩ = 119 meV². That product goes inversely as the mass of the atoms that move, so it weighs light atoms most, and compares the strength of scattering only between crystals of like masses. The highest phonon is 48.7 meV.", "Phonons under 20.7 meV give half of λ. By wavevector, the 5% of the zone that couples most strongly gives half. The three lowest of the 15 branches give 16%. By the atoms that move, Sr gives 0.02, Al gives 0.06 and Si gives 0.06.", "Transition: the isotropic Eliashberg equations give none down to 0.1 K with an assumed repulsion of μ* = 0.13, or even 0.10.", "The coupling makes the electrons 1 + λ = 1.14 times as heavy, and with that their heat capacity over the temperature is γ = 1.10 mJ/(mol K²) per formula unit. The bands alone give a plasma energy of E = 1.2 eV and a Fermi speed of v = 0.37 × 10⁶ m/s, in the mean over directions. With no isotropic transition, no gap, penetration depth or coherence length is given.", "With an eighth of the points on the mesh for the Fermi surface, λ comes out 2% lower. The full mesh's density of states is within 3% of the converged one. The phonons' own mesh wasn't refined. At q = (0.5, 0, 0) and q = (0.5, 0, 0.5) in the reciprocal axes of the cell that is given, where a distortion would double the primitive cell, the phonons are merely interpolated, so an instability there could be missed.", "The remaining notes are on the crystal's structure and ground state.", "Learned potentials relaxed some other structures of this formula and put them higher, and DFT didn't calculate them, so one may still be lower."], "on_the_method": {"known_error": "In our tests on 39 superconductors it gave 0.3 to 5.5 times the measured transition temperature, and typically 1.3 times, on 20 its λ was typically 1.5 times the value inferred from experiment, and a few metals that hardly superconduct, or don't, got transitions of up to 12 K. Those runs had passed the checks that this one failed."}}, "run_times": {"this_property": ["r²SCAN single point, 2 runs (5 atoms): 5 s (108 k-points) and 9 s (972 k-points) on 4 vCPUs (AMD EPYC).", "r²SCAN relaxation (5 atoms, 375 k-points, 3 steps): 7 s on 4 vCPUs (AMD EPYC).", "r²SCAN DFPT electron–phonon coupling with its ground state, Boltzmann resistivity and Eliashberg equations (5 atoms, 486 k-points, 18-point q-mesh, 9,216-point fine k- and q-mesh): 12 min on 16 vCPUs (AMD EPYC).", "Together these used 3.3 vCPU-hours."]}}